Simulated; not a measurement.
{"formula": "PbSe", "space_group": "Fm-3m", "property": "a dopant's or impurity's charge states, levels and formation energy", "of": {"defect": "interstitial Au"}, "series": ["Guests between the atoms in PbSe (Fm-3m)", "Au between the atoms in different crystals"], "results": {"r²SCAN+rVV10": {"method": {"name": "r²SCAN+rVV10 supercell at one k-point, searched from several starting structures in PBEsol, corrected for its size, and set against HSE06's band edges, with the energies of the states that are stable or nearly so from a larger supercell of 128 atoms at four k-points", "program": "VASP 6.6.1 for the supercells and the alignment of the band edges, and our DFT code for the host's permittivities, gap in HSE06 and competing phases, with our own scripts for the search, the relaxations and the size correction", "known_error": "As it's run here, against 10 measured levels of interstitials (all in Si or Ge), this method was 0.08 eV off on average, or 7% of the gap (18% at worst), where guessing mid-gap is 27% off. Any that it didn't find in the gap (2) count as at its edge. That passed our mark. As it's run here, against 33 measured levels of 4d and 5d metals on a site (21 in Si or Ge), this method was 0.18 eV off on average, or 14% of the gap (35% at worst), and mostly too high, where guessing mid-gap is 26% off. Any that it didn't find in the gap (5) count as at its edge. That passed our mark. For impurities of all sorts it missed our pass mark in Ge, since it lacked over a fifth of the levels and it often mistook the change from one guest to another: 29 levels were 24% of the gap off on average, and mostly too high. The tests of the method as it's run here weren't blind: the calculation, and our rules for which values count, were refined after results on those cases had been seen, though nothing was fitted to them. Formation energies were checked only for 8 interstitial 3d metals in Si, and were 0.43 eV (16%) from measured ones on average, and mostly too low.", "formation_energies": "They are VASP's, all lowered by 0.01 eV, which is our DFT code's difference from it on single points at a charge of +1, each with its own elements. That is because VASP's PAW files here are lighter."}, "values": {"host_band_gap_in_HSE06_eV": 0.72, "stable_charges": [1, 0], "transition_levels": [{"charges": "+1/0", "rests_on": "a hydrogen-like model with r²SCAN's band mass", "above_valence_band_eV": 0.72, "below_conduction_band_eV": 0.0, "kind": "shallow donor"}], "formation_energy_with_fermi_level_at_valence_band_top_eV": {"+1": 0.99, "0": 1.71, "-1": 2.88}, "formation_energy_with_fermi_level_in_mid_gap_eV": 1.35, "growth_for_these_energies": {"favours_the_defect": "most", "chemical_potentials_from_elements_at_0_K_eV": {"Au": 0.0}, "in_equilibrium_with": ["elemental Au"]}}, "bader_charges": {"method": "Bader's partition of r²SCAN+rVV10's density in our DFT code, on VASP's structures and spins, in units of e. They are usually much smaller than formal charges.", "by_the_cell's_charge": {"+1": {"guest": -0.17, "nearest_neighbours": [{"element": "Pb", "count": 2, "mean_charge": 0.89, "in_the_perfect_crystal": 0.96}, {"element": "Se", "count": 2, "mean_charge": -0.7, "in_the_perfect_crystal": -0.96}]}}}, "second_code": {"method": "Our DFT code repeated the stable states in r²SCAN+rVV10 as single points on VASP's structures and spins, with its own PAW files and its own energies of the elements. It then searched each for a lower electronic state, with the spin free and the atoms held. The structures, the band edges, any change in a larger supercell and any hydrogen-like estimate are taken from the first calculation, so those aren't checked.", "formation_energy_from_the_elements_in_mid_gap": {"VASP_eV": 1.36, "dft_eV": 1.35, "difference_as_percent": -0.5}, "search_by_charge": {"+1": "It found no state more than 0.05 eV lower."}}}, "HSE06": {"method": {"name": "HSE06 supercell at one k-point, with the atoms relaxed from where r²SCAN+rVV10 left them after a search in PBEsol, and corrected for its size, with r²SCAN+rVV10's changes of energy in a larger supercell of 128 atoms at four k-points", "program": "Our DFT code, after the semilocal runs in VASP 6.6.1, with our own scripts for the search, the relaxations and the size correction", "known_error": "As it's run here, against 9 measured levels of interstitials (all in Si or Ge), this method was 0.13 eV off on average, or 12% of the gap (28% at worst), where guessing mid-gap is 26% off. Any that it didn't find in the gap (2) count as at its edge. That missed our pass mark, since it lacked over a fifth of the levels. It gave no value for 1 more. As it's run here, against 33 measured levels of 4d and 5d metals on a site (21 in Si or Ge), this method was 0.12 eV off on average, or 10% of the gap (32% at worst), and mostly too high, where guessing mid-gap is 26% off. Any that it didn't find in the gap (6) count as at its edge. That passed our mark. For impurities of all sorts it missed our pass mark in Ge, since it lacked over a fifth of the levels and it often mistook the change from one guest to another: 30 levels were 24% of the gap off on average, and mostly too high. The tests of the method as it's run here weren't blind: the calculation, and our rules for which values count, were refined after results on those cases had been seen, though nothing was fitted to them."}, "values": {"host_band_gap_eV": 0.72, "stable_charges": [1, 0], "transition_levels": [{"charges": "+1/0", "rests_on": "a hydrogen-like model with r²SCAN's band mass", "above_valence_band_eV": 0.72, "below_conduction_band_eV": 0.0, "kind": "shallow donor"}]}}, "DD-RSH-CAM": {"method": {"name": "DD-RSH-CAM supercell at one k-point, with the atoms relaxed from where r²SCAN+rVV10 left them after a search in PBEsol, and corrected for its size, with r²SCAN+rVV10's changes of energy in a larger supercell of 128 atoms at four k-points", "program": "Our DFT code, after the semilocal runs in VASP 6.6.1, with our own scripts for the search, the relaxations and the size correction", "known_error": "As it's run here, against 9 measured levels of interstitials (all in Si or Ge), this method was 0.23 eV off on average, or 20% of the gap (54% at worst), and mostly too high, where guessing mid-gap is 26% off. Any that it didn't find in the gap (2) count as at its edge. That missed our pass mark, since it lacked over a fifth of the levels. It gave no value for 1 more. As it's run here, against 31 measured levels of 4d and 5d metals on a site (21 in Si or Ge), this method was 0.17 eV off on average, or 13% of the gap (32% at worst), and mostly too high, where guessing mid-gap is 25% off. Any that it didn't find in the gap (6) count as at its edge. That passed our mark. It gave no value for 2 more. For impurities of all sorts it missed our pass mark in Ge, since it lacked over a fifth of the levels and it often mistook the change from one guest to another: 30 levels were 23% of the gap off on average, and mostly too high. The tests of the method as it's run here weren't blind: the calculation, and our rules for which values count, were refined after results on those cases had been seen, though nothing was fitted to them."}, "values": {"host_band_gap_eV": 0.54, "stable_charges": [1, 0], "transition_levels": [{"charges": "+1/0", "rests_on": "a hydrogen-like model with r²SCAN's band mass", "above_valence_band_eV": 0.54, "below_conduction_band_eV": 0.0, "kind": "shallow donor"}]}}}, "agreement": "The functionals r²SCAN+rVV10, HSE06 and DD-RSH-CAM agree that this defect can turn positive (a donor level), and that it is stable at a charge of +1 and 0. A level counts here however deep it is, and needn't dope the crystal. The one level that can be compared is (+1/0): r²SCAN+rVV10, HSE06 and DD-RSH-CAM make it shallow by the same hydrogen-like model, and differ by under 1% of the gap. These results aren't independent: the hybrids start from r²SCAN+rVV10's structures and spins, or from each other's, and try no other charge, and r²SCAN+rVV10 takes HSE06's band edges.", "formation_energy_from_the_elements_in_mid_gap": {"about": "The guest comes from its element at 0 K, and any atom that it replaces returns to its own, so no compound limits their chemical potentials. The Fermi level is in the middle of HSE06's gap, and each method has its own lowest charge there. The elements have r²SCAN's structures and magnetic orders in each method, but for weak moments and moves worth under 0.05 eV, and any change that r²SCAN found in a larger supercell is added in each. Unless it's noted otherwise, the r²SCAN and rev-vdW-DF2 values are VASP's, shifted by our DFT code's difference from it on single points in r²SCAN. The HSE06 value comes from the same code and supercells as its levels, with no dispersion forces. The rev-vdW-DF2 value comes from single points in VASP on r²SCAN's structures and spins, at each charge within 0.5 eV of the lowest in r²SCAN. HSE06's and rev-vdW-DF2's formation energies haven't been checked against measurements.", "r²SCAN+rVV10": {"program": "VASP, shifted towards our DFT code", "charge": 1, "energy_eV": 1.35}, "HSE06": {"program": "our DFT code", "charge": 1, "energy_eV": 1.32, "by_charge_with_fermi_level_at_valence_band_top_eV": {"+1": 0.96}}, "rev-vdW-DF2": {"program": "VASP, shifted towards our DFT code", "charge": 1, "energy_eV": 1.45}, "agreement": {"on_the_sign": "they agree", "spread_eV": 0.13, "spread_as_percent_of_the_mean_size": 9}}, "explaining_quantities": {"about": "These are for the first supercell, and the charges that came out stable, except those whose energy is only an estimate. Each functional relaxes from the last one's structure, and stops once it's predicted to gain under 8 meV more (16 in r²SCAN, after its first step), so distances may be a few hundredths of an Å off its own minimum, or still the last one's. One k-point can split bonds that should be equal, by as much as 6% for a soft centre in a narrow gap, and so a splitting of that size doesn't show a real distortion. A guest's move off its site may be false too. Orbitals are Kohn–Sham ones at the supercell's one k-point, which misses the band edges, and count from that functional's own valence-band top with no correction for the cell's charge, so they aren't transition levels. The nearest atoms needn't all be bonded.", "host_band_edges_on_r²SCAN+rVV10's_structure_with_the_mean_potentials_aligned": {"r²SCAN+rVV10": {"valence_band_top_eV": 0.0, "conduction_band_bottom_eV": 0.57}, "HSE06": {"valence_band_top_eV": -0.12, "conduction_band_bottom_eV": 0.6}}, "host_static_permittivity_in_r²SCAN_principal_values": [215.4, 215.4, 215.4], "r²SCAN+rVV10": {"moments_and_shares": "within VASP's atomic spheres", "by_charge": {"+1": {"no_atom_moved_in_this_functional": true, "nearest_atoms_Å": {"Se": [2.42, 2.43], "Pb": [2.74, 2.75]}, "largest_move_of_a_host_atom_Å": 0.58, "the_cell's_moment_μB": 0, "highest_filled_orbital": {"eV": -0.34, "percent_on_the_guest": 1}, "lowest_empty_orbital": {"eV": 0.77, "percent_on_the_guest": 12}}}}, "HSE06": {"moments_and_shares": "Hirshfeld's and Voronoi's, in our DFT code", "by_charge": {"+1": {"nearest_atoms_Å": {"Se": [2.42, 2.42], "Pb": [2.77, 2.78]}, "largest_move_of_a_host_atom_Å": 0.61, "the_cell's_moment_μB": 0, "highest_filled_orbital": {"eV": -0.39, "percent_on_the_guest": 1}, "lowest_empty_orbital": {"eV": 0.96, "percent_on_the_guest": 5}}}}, "DD-RSH-CAM": {"moments_and_shares": "Hirshfeld's and Voronoi's, in our DFT code", "by_charge": {"+1": {"nearest_atoms_Å": {"Se": [2.43, 2.43], "Pb": [2.76, 2.76]}, "largest_move_of_a_host_atom_Å": 0.59, "the_cell's_moment_μB": 0, "highest_filled_orbital": {"eV": -0.42, "percent_on_the_guest": 1}, "lowest_empty_orbital": {"eV": 0.76, "percent_on_the_guest": 5}}}}}, "structure": {"host": {"relaxed_in": "r²SCAN+rVV10", "relaxed_by": "our DFT code", "cell": {"a": 6.141}, "sites": [["Pb", "4a", 0, 0, 0], ["Se", "4b", 0.5, 0.5, 0.5]], "starting_structure": "a measured one from the Crystallography Open Database"}, "defect_in_r²SCAN+rVV10": {"supercell_vectors_Å": [[9.211, 0.0, -9.211], [0.0, 9.211, -9.211], [9.211, 9.211, 0.0]], "the_16_nearest_atoms_from_the_guest_by_charge_Å": {"+1": [["Se", -1.71, -0.01, 1.72], ["Se", 1.71, 0.02, -1.72], ["Pb", -1.94, 0.0, -1.94], ["Pb", 1.95, 0.02, 1.93], ["Pb", 1.5, -3.04, -1.54], ["Pb", -1.51, -3.06, 1.5], ["Pb", -1.52, 3.06, 1.5], ["Pb", 1.5, 3.07, -1.53], ["Se", 1.57, -3.05, 1.56], ["Se", -1.57, -3.05, -1.57], ["Se", 1.57, 3.07, 1.56], ["Se", -1.57, 3.07, -1.57], ["Pb", -4.71, 0.02, 1.54], ["Pb", -1.56, 0.0, 4.7], ["Se", 1.51, 0.01, 4.72], ["Pb", 4.71, 0.01, -1.56]]}}}, "notes": {"on all the methods": ["Charges from +3 to −1 were calculated, in a supercell of 54 atoms whose images lie 13.0 Å apart. There, at one mean-value k-point, away from Γ, VASP relaxed 80 defect structures with PBEsol, and then, with r²SCAN+rVV10, the best at each charge that the defect held. A relaxation stops, often at its first step in the second functional, once it is predicted to gain under 4 meV more in the first or 8 meV in the second (16 after its first step), and that gain is counted. One that runs out of steps may have up to 50 meV left. The size correction (after Kumagai and Oba) uses a static permittivity of over 200. Of the structures in PBEsol, 64 began from random places, at charges of +1, 0 and −1, and eleven of these came to no usable end. An earlier best structure at each such charge was also relaxed further in PBEsol, towards a tolerance of 0.2 meV. Where PBEsol left other forms near the best there, the lowest few were relaxed in r²SCAN+rVV10 too. Last, two in PBEsol began from the best structure of a nearby charge. That stage, with its finds carried to nearby charges, lowered the first supercell's own state by 0.34 eV at +1 and 0.21 eV at 0.", "Only its likeliest places and some random ones were calculated, so a lower one may have been missed.", "A guest that takes a host atom's site, and leaves that atom between the others, can count as this defect too, but the search often misses such forms. The values aren't compared with those of the two as separate defects, which may cost less.", "Only the nearest neighbours are listed, so longer bonds may be left out.", "Every value leaves out spin–orbit coupling, which in r²SCAN+rVV10 narrows the host's gap by 0.54 eV (95%). It is strong in the 5d shell of Au, so any level or spin that involves that shell is less sure.", "The host was relaxed with its symmetry kept. On a coarser k-mesh that both codes took, VASP's gap with the supercell's PAW files differs from our DFT code's in HSE06 by +0.020 eV (+2.7%), and in DD-RSH-CAM by +0.061 eV (+11.4%). The conduction-band bottom is set by our DFT code's gap, so depths below it from VASP's cells would change by as much against VASP's own.", "DD-RSH-CAM's share of exact exchange comes from the electronic permittivity in r²SCAN, and wasn't made self-consistent. Fitted to the screening in the random-phase approximation on r²SCAN's bands, its inverse range is 1.19 Å⁻¹.", "Spin–orbit coupling closes the host's gap in r²SCAN, or nearly does, and may invert its bands, so that gap's change may understate how far the edges move.", "The search can still miss a lower structure. In 91 settled defects of a random sample, twelve further random starting structures at each charge that they held lowered the least energy at some Fermi level by over 0.1 eV in 11, in r²SCAN's first supercell. The median of those falls was 0.4 eV (17% of the gap), and the largest 1.9 eV. Counting unstable charges too, 27 of 424 states fell by over 0.1 eV. This record's search had one more round than was tested there, and how often that still misses a structure wasn't measured.", "At a charge of +1 and 0, the search's last stage replaced its earlier state, for a gain of under 0.5 eV. That earlier state could still be the lower in a larger supercell or a hybrid.", "To scale any error here, 0.1 eV is 14% of this crystal's gap in HSE06. The tests and other runs of ours that the methods' notes cite mostly used earlier builds of the programs."], "on r²SCAN+rVV10": ["Aligned by the mean electrostatic potential, HSE06's valence-band top lies 0.12 eV below r²SCAN+rVV10's, and its conduction-band bottom 0.03 eV above r²SCAN+rVV10's, whose gap is 0.57 eV with the supercell's settings. Unless it is said below, a deep level stays put while those edges move, so its depth changes by that edge's shift.", "With r²SCAN+rVV10, VASP also relaxed the states that are stable or nearly so in a larger supercell, of 128 atoms whose images lie 17.4 Å apart, and corrected them likewise. That changed their energies by +0.07 eV at +1, +0.32 eV at 0 and +0.22 eV at −1. In that cell they and the perfect crystal were last relaxed with four k-points in place of one, which by itself changed their energies by up to 0.01 eV, except that a state with a trapped or a widely spread carrier kept one, and takes that change from a state without it. The results include those changes, while the structures are the first cell's. Any other charge takes the change of the nearest one that was repeated. Counting from the valence-band top, the first cell alone gave (+1/0) shallow, under 0.01 eV from the conduction-band bottom by a hydrogen-like model.", "The level (+1/0) is shallow: no deeper state of its electron was found by a search that began in PBEsol, and a hydrogen-like model with a calculated band mass of 0.17 free-electron masses binds it by under 0.01 eV. No negative state was found to be stable in the gap (though the crossing (+1/−1) lies only 0.23 eV inside the conduction band).", "At a charge of +1, it has 2 Se at 2.43 Å and 2 Pb at 2.74 Å.", "At a charge of −1 it or the atoms near it can rearrange, but the best such structure that was found misses being stable by 0.45 eV where it comes nearest: it has 4 Pb at 2.83 to 2.90 Å and 4 Se at 2.88 to 3.00 Å.", "Where Au has a partly filled d or f shell, its levels are less sure, since r²SCAN misplaces such a shell.", "The chemical potentials rest on energies at 0 K in r²SCAN+rVV10, by our DFT code, of the elements, the host and any competing phases, each relaxed within its symmetry and searched for lower magnetic states in small cells. Those phases were picked from lists of known and predicted crystals by earlier calculations and learned potentials' estimates, so one may have been missed. Unmeasured cells that seem to be only the host with a little of the guest weren't counted."], "on HSE06": ["Our DFT code then relaxed the perfect cell and three of the defect's structures in HSE06, on the same lattice but without dispersion forces. The perfect cell's atoms hardly moved. The valence-band top is the perfect cell's highest level, moved by HSE06's step from its k-point to the true top, and the gap of 0.7 eV is HSE06's by our DFT code.", "At each structure's end our DFT code searched for a lower electronic state, with the net spin free. The atoms were held in that search, so it can miss a state that is lower only once they have moved. For the states that count it found none more than 0.03 eV lower.", "With r²SCAN+rVV10, VASP also relaxed the states that are stable or nearly so in a larger supercell, of 128 atoms whose images lie 17.4 Å apart, and corrected them likewise. That changed their energies by +0.07 eV at +1, +0.32 eV at 0 and +0.22 eV at −1. In that cell they and the perfect crystal were last relaxed with four k-points in place of one, which by itself changed their energies by up to 0.01 eV, except that a state with a trapped or a widely spread carrier kept one, and takes that change from a state without it. HSE06 wasn't run in that cell, and its energies at those charges are given the same changes. Any other charge takes the change of the nearest one that was repeated.", "As the Fermi level rises through the gap, the defect's charge goes from +1 to 0. (+1/0) is shallow: no deeper state of its electron was found, and a hydrogen-like model with a calculated band mass of 0.17 free-electron masses binds it by under 0.01 eV. No negative state was found to be stable in the gap (though the crossing (+1/−1) lies only 0.21 eV inside the conduction band).", "Counting from the valence-band top, the study from r²SCAN+rVV10's energies, in the same gap, has (+1/0) shallow, under 0.01 eV from the conduction-band bottom by a hydrogen-like model.", "At a charge of +1, it has 2 Se at 2.42 Å and 2 Pb at 2.78 Å.", "At a charge of −1 it can rearrange, but the best such structure that was found misses being stable by 0.43 eV where it comes nearest: it has 4 Se at 2.81 to 2.98 Å and 4 Pb at 2.87 to 2.95 Å.", "The defect's own relaxation in HSE06 gained 0.01 eV at +1, 0.01 eV at 0 and 0.03 eV at −1.", "Where Au has a partly filled d or f shell, its levels are less sure, since its starting structures and spins come from semilocal functionals, and a hybrid too can misplace such a shell.", "A shallow level's depth isn't the hybrid's own, since the model takes the mass and permittivity that the study in r²SCAN used."], "on DD-RSH-CAM": ["Our DFT code then relaxed the perfect cell and three of the defect's structures in DD-RSH-CAM, on the same lattice but without dispersion forces. The perfect cell's atoms hardly moved. The valence-band top is the perfect cell's highest level, moved by DD-RSH-CAM's step from its k-point to the true top, and the gap of 0.5 eV is DD-RSH-CAM's by our DFT code. DD-RSH-CAM's share of exact exchange falls from 100% at short range to 6% at long range, which is the inverse of the crystal's electronic permittivity, and is half way between at 0.4 Å.", "At each structure's end our DFT code searched for a lower electronic state, with the net spin free. The atoms were held in that search, so it can miss a state that is lower only once they have moved. For the states that count it found none more than 0.03 eV lower.", "With r²SCAN+rVV10, VASP also relaxed the states that are stable or nearly so in a larger supercell, of 128 atoms whose images lie 17.4 Å apart, and corrected them likewise. That changed their energies by +0.07 eV at +1, +0.32 eV at 0 and +0.22 eV at −1. In that cell they and the perfect crystal were last relaxed with four k-points in place of one, which by itself changed their energies by up to 0.01 eV, except that a state with a trapped or a widely spread carrier kept one, and takes that change from a state without it. DD-RSH-CAM wasn't run in that cell, and its energies at those charges are given the same changes. Any other charge takes the change of the nearest one that was repeated.", "As the Fermi level rises through the gap, the defect's charge goes from +1 to 0. (+1/0) is shallow: no deeper state of its electron was found, and a hydrogen-like model with a calculated band mass of 0.17 free-electron masses binds it by under 0.01 eV. No negative state was found to be stable in the gap (though the crossing (+1/−1) lies only 0.20 eV inside the conduction band).", "Counting from the valence-band top, the study from r²SCAN+rVV10's energies, in HSE06's gap of 0.7 eV, has (+1/0) shallow, under 0.01 eV from the conduction-band bottom by a hydrogen-like model.", "At a charge of +1, it has 2 Se at 2.43 Å and 2 Pb at 2.76 Å.", "At a charge of −1 it can rearrange, but the best such structure that was found misses being stable by 0.40 eV where it comes nearest: it has 4 Se at 2.79 to 2.97 Å and 4 Pb at 2.88 to 2.97 Å.", "The defect's own relaxation in DD-RSH-CAM gained 0.01 eV at +1, 0.01 eV at 0 and 0.04 eV at −1.", "Where Au has a partly filled d or f shell, its levels are less sure, since its starting structures and spins come from semilocal functionals, and a hybrid too can misplace such a shell.", "A shallow level's depth isn't the hybrid's own, since the model takes the mass and permittivity that the study in r²SCAN used."]}, "run_times": ["HSE06 single point, with a search for lower states, in our DFT code (54 atoms): 607 s on 8 vCPUs (AMD EPYC).", "HSE06 relaxation, with a search for lower states, in our DFT code, 4 runs (54 to 55 atoms): 148 to 535 s each on 8 vCPUs (AMD EPYC, Intel Xeon).", "HSE06 band edges of the host in our DFT code (2 atoms): 20 s on 16 vCPUs (Intel Xeon).", "DD-RSH-CAM single point, with a search for lower states, in our DFT code (54 atoms): 365 s on 8 vCPUs (AMD EPYC).", "DD-RSH-CAM relaxation, with a search for lower states, in our DFT code, 4 runs (54 to 55 atoms): 186 to 1,301 s each on 8 vCPUs (AMD EPYC, Intel Xeon).", "DD-RSH-CAM band edges of the host in our DFT code (2 atoms): 16 s on 16 vCPUs (Intel Xeon).", "HSE06 single point of a reference in our DFT code (1 atoms): 9 s on 8 vCPUs (AMD EPYC).", "r²SCAN+rVV10 single point, with a search for lower states, in our DFT code, 2 runs (54 to 55 atoms): 60 to 82 s each on 8 vCPUs (AMD EPYC, Intel Xeon).", "r²SCAN+rVV10 single point of a reference in our DFT code (1 atoms): 4 s on 8 vCPUs (AMD EPYC)."]}